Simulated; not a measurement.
{"formula": "Mo3S7Cl4", "space_group": "P2_1/c", "property": "refractive index and optical absorption", "method": {"name": "r²SCAN+rVV10 by independent particles, moved to HSE06's gap, without excitons, local fields, phonons or spin–orbit coupling", "program": "dft", "known_error": "In our tests on 54 crystals with direct gaps over 1.2 eV, it missed the refractive index measured below the gap by 3% on average, while Abbe numbers were about a quarter too high, and absorption near the edge was often only half the measured."}, "notes": ["Local fields would lower the index and the absorption most for light polarised perpendicular to its chains.", "The onsets share the error of HSE06's gap. We have no test on such crystals, and in our tests on other compounds of early transition metals HSE06 was usually wider than the measured gap, mostly an edge of absorption, by 0.4 to 1.0 eV.", "The remaining notes are on the crystal's structure and ground state.", "The gap in r²SCAN+rVV10 is typically 20 to 30% too narrow, by our tests."], "structure": {"cell": {"a": 9.395, "b": 12.113, "c": 13.901, "beta": 123.32}, "sites": [["Mo", "4e", 0.0981, 0.1626, 0.2755], ["Mo", "4e", 0.1413, 0.1163, 0.7818], ["Mo", "4e", 0.3799, 0.2472, 0.2927], ["S", "4e", 0.0914, 0.2158, 0.9083], ["S", "4e", 0.096, 0.2321, 0.6331], ["S", "4e", 0.1226, 0.7047, 0.7528], ["S", "4e", 0.3193, 0.0456, 0.2783], ["S", "4e", 0.3848, 0.1212, 0.4273], ["S", "4e", 0.3997, 0.047, 0.7925], ["S", "4e", 0.436, 0.1193, 0.9356], ["Cl", "4e", 0.0301, 0.0164, 0.3766], ["Cl", "4e", 0.1256, 0.5513, 0.3888], ["Cl", "4e", 0.3121, 0.7154, 0.0931], ["Cl", "4e", 0.4343, 0.2383, 0.1367]], "relaxed_in": "r²SCAN+rVV10", "starting_structure": "a measured one from the Crystallography Open Database"}, "values": {"refractive_index_at_long_wavelengths": 2.48, "electronic_permittivity": 6.16, "refractive_index_at_589_nm": 2.66, "refractive_index_at_589_nm_by_polarisation": {"nearly perpendicular to the ab plane": 2.48, "along b": 2.72, "at 8° from a": 2.78}, "birefringence_at_long_wavelengths": 0.209, "birefringence_at_589_nm": 0.304, "abbe_number": null, "onset_of_direct_absorption_at_1_per_μm_eV": 2.96, "onset_above_band_gap_eV": 0.23, "onset_of_direct_absorption_at_10_per_μm_eV": 3.4, "direct_absorption_at_589_nm_per_μm": 0, "efficiency_of_an_ideal_solar_cell_0.5_μm_thick_by_direct_absorption_percent": 5.8}, "ground_state": {"method": "r²SCAN+rVV10", "program": "dft", "energy_above_hull_meV_per_atom": 0, "magnetic_order": "none"}, "notes_on_the_results": {"notes": ["Every transition is moved up by 0.80 eV, which makes the least direct gap 2.73 eV, as in HSE06. That is also its band gap.", "The transition across r²SCAN+rVV10's least direct gap, at Γ, is forbidden or nearly so: its Kane energy 2|p|²/m is under 0.01 eV. The first transition at that point whose mean Kane energy is 1 eV or more lies 0.91 eV higher.", "Some polarisation reaches 1 per μm at 2.78 eV, and at 3.02 eV all of them do, a spread of 0.25 eV. The first polarisation lies along b and the last at 47° from c, 90° apart. In between, the strongest absorption falls back to 1.1 per μm, at 2.88 eV.", "Up to 10 eV, the mean ε₂, smoothed by 0.1 eV, has peaks of 7.1 at 3.8 eV, 8.0 at 5.5 eV and 5.4 at 7.6 eV.", "The mean index rises by 0.1742 from 656 to 486 nm, for an Abbe number of 9.6, which doesn't count, since the crystal absorbs at or near those wavelengths.", "Sunlight (AM1.5G) offers 3.7 mA/cm² above the band gap of 2.73 eV, of which a film 500 nm thick on a mirror, with no reflection at its front, absorbs 2.6. With only the radiative loss of a perfect absorber with that gap, a film's efficiency would be 5.8%."]}, "run_times": {"this_property": ["HSE06 single point with band energies (56 atoms, 4 k-points, bands at 7 k-points): 58 s on 32 vCPUs (AMD EPYC).", "r²SCAN+rVV10 single point with independent-particle optics (56 atoms, 16 k-points, 8-point k-mesh for the optics, 526 bands, k·p interpolation between the k-points): 2.1 min on 16 vCPUs (AMD EPYC).", "r²SCAN+rVV10 single point with independent-particle optics (56 atoms, 16 k-points, 1 k-point for the optics, 154 empty bands): 71 s on 16 vCPUs (AMD EPYC).", "Together these used 84 vCPU-minutes."]}}